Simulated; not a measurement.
{"material": "amorphous Zr₃₆Ta₃₃Si₃₁ oxide", "family": "amorphous high-κ oxides", "design": {"base": "Zr", "second": "Si", "second_percent": 31, "third": "Ta", "third_percent": 33, "fourth": null, "fourth_percent": 0, "nitrogen": 0}, "nominal_atomic_percent": {"O": 68.4, "Si": 9.79, "Ta": 10.43, "Zr": 11.37}, "method": "One cell of this glass, which learned potentials quenched from the melt and DFT then relaxed. One cell's values scatter about the glass's. Springs kept the hot anions from pairing. So fast a quench leaves more disorder than a real glass has, and the composition may really crystallise or unmix. VASP then calculated the cells in r²SCAN+rVV10 at one k-point, without spin. A cell counts as relaxed if no force is over 0.15 eV/Å. A learned potential proposes how the ions follow a strain or a field, and directions in which it slides are pinned. That can leave one cell's modulus a fifth too high. The moduli are Voigt's averages, an upper bound. Neighbours are counted within 1.32 times the cation's usual distance to its three nearest anions, and their means are over the cations. The mean bond length averages each kind of bond's median. The formation energy is from the elements' crystals and molecules, whose runs had their own cutoff and k-meshes, with no correction. The electrons' responses are plain r²SCAN's. The spectrum is of independent electrons on a finer mesh, with the empty bands raised by HSE06's shift. Tauc's line is fitted where α is 30,000 to 200,000 per cm, and no gap is given where it ends well below the cells' lowest transitions. The index is at 633 nm, from ε∞ in a finite field, with that spectrum's dispersion.", "check_against_measurements": {"summary": "Against measurements on dense films and bulk glasses of oxides and oxynitrides, this method's mean error, and its root-mean-square error in a change, were: density 1% low and 5% (45 cases); Young's modulus 18% low and 21% (29 cases); index 1% high and 3% (34 cases); dielectric constant κ 3% low and 37% (76 cases); Tauc gap 13% low and 23% (31 cases, and 1 with no value). Over amorphous materials of all sorts, they were 1% high and 2% for 50 bond lengths, and 1% high and 13% for 53 coordination numbers. No formation energy or thermal conductivity was compared.", "properties": {"density": {"bar": "met", "least_change_taken_as_resolved": "12%"}, "Young's modulus": {"bar": "missed, with an error in a change of 21% (23% among films), against a bar of 11% and 64% for predicting no change", "least_change_taken_as_resolved": "26%"}, "refractive index": {"bar": "missed, with an error in a change of 4.1% among films, against a bar of 3.5% and 19% for predicting no change", "least_change_taken_as_resolved": "7%"}, "dielectric constant κ": {"bar": "missed, with an error in a change of 37% (45% among films), against a bar of 15% and 90% for predicting no change", "least_change_taken_as_resolved": "57%"}, "Tauc gap": {"bar": "missed, with an error in a change of 23%, against a bar of 9% and 39% for predicting no change", "least_change_taken_as_resolved": "26%"}, "mean bond length": {"bar": "missed, with an error in a change of 2.7% among films, against a bar of 2% and 22% for predicting no change", "least_change_taken_as_resolved": "4%"}, "mean coordination number": {"bar": "missed, with an error in a change of 13% (15% among films), against a bar of 10% and 69% for predicting no change", "least_change_taken_as_resolved": "17%"}}}, "known_limit": "In the comparison with measurements, five of nine films with much La or Zr had a calculated κ of 1.6 to 1.8 times the measured one, though two of LaLuO₃ had a third too little. So a rise in κ that comes from adding either may not be real.", "atoms_in_the_cell": {"O": 67, "Si": 10, "Ta": 10, "Zr": 11}, "density_g_per_cm3": 5.256, "youngs_modulus_gpa": 87.997, "mean_coordination": 5.194, "mean_bond_length_angstrom": 1.937, "formation_energy_ev_per_atom": -3.188, "static_dielectric_constant": 12.879, "refractive_index": 1.937, "tauc_gap_ev": 5.14, "bulk_modulus_gpa": 73.552, "shear_modulus_gpa": 33.83, "electronic_dielectric_constant": 3.633, "hse06_gap_between_levels_at_gamma_ev": 5.188, "failures": [], "structure_from_the_learned_potential": {"cubic_cell_side_angstrom": 10.989, "positions_angstrom": {"O": [[8.326, 8.404, 6.724], [6.29, 9.751, 5.182], [5.028, 0.254, 8.694], [0.358, 7.978, 6.823], [2.576, 6.65, 7.365], [7.483, 6.173, 8.879], [10.334, 10.027, 3.328], [4.703, 8.356, 1.191], [6.04, 1.917, 6.801], [10.947, 7.61, 3.61], [1.576, 10.776, 4.218], [1.824, 7.057, 10.386], [8.112, 8.13, 3.878], [8.374, 2.736, 5.491], [6.61, 1.324, 4.288], [1.091, 10.402, 1.35], [5.713, 7.686, 9.829], [9.068, 4.818, 7.329], [1.527, 2.005, 8.926], [10.469, 2.579, 7.284], [4.923, 7.747, 4.782], [7.388, 1.435, 9.014], [10.322, 10.19, 5.885], [10.723, 8.125, 0.849], [3.183, 1.57, 10.937], [5.226, 2.901, 8.978], [3.827, 9.778, 3.032], [2.12, 1.766, 5.91], [7.304, 6.014, 5.293], [3.732, 8.824, 8.328], [0.361, 5.378, 8.578], [5.909, 3.574, 2.87], [2.634, 6.694, 2.3], [6.479, 10.34, 10.827], [1.834, 1.605, 2.455], [4.53, 1.363, 2.568], [3.014, 9.792, 10.944], [2.362, 9.826, 6.275], [10.204, 1.766, 1.633], [4.339, 5.799, 0.207], [9.943, 7.403, 8.912], [8.908, 4.14, 2.513], [10.444, 5.319, 4.722], [10.769, 0.311, 7.86], [3.529, 3.704, 7.069], [6.399, 10.094, 2.468], [8.193, 0.483, 6.358], [1.312, 3.489, 0.156], [5.41, 6.508, 2.636], [2.402, 7.65, 4.64], [1.984, 4.43, 5.027], [7.469, 8.036, 1.135], [3.462, 3.863, 2.042], [7.598, 2.269, 0.695], [9.533, 4.68, 10.587], [10.574, 1.564, 4.407], [8.944, 10.086, 9.367], [8.668, 10.252, 1.218], [4.049, 3.018, 4.563], [0.714, 9.115, 9.234], [4.122, 0.336, 5.191], [3.095, 4.024, 9.663], [5.753, 7.544, 7.142], [10.085, 1.86, 9.956], [6.985, 5.256, 0.606], [0.693, 5.01, 2.059], [4.986, 5.469, 8.443]], "Si": [[2.56, 0.248, 5.458], [2.312, 2.655, 10.16], [10.959, 1.75, 8.615], [7.149, 9.646, 1.124], [2.872, 3.247, 5.657], [5.918, 1.557, 8.401], [4.24, 4.058, 8.468], [6.003, 6.721, 8.524], [7.2, 1.634, 5.747], [4.398, 2.956, 2.999]], "Ta": [[7.303, 3.77, 1.662], [4.028, 7.816, 3.055], [5.464, 10.837, 3.927], [9.316, 5.634, 8.959], [7.082, 7.929, 5.436], [1.22, 8.832, 10.97], [1.084, 7.051, 8.416], [5.794, 6.813, 0.795], [9.965, 1.118, 6.115], [0.222, 0.694, 2.774]], "Zr": [[3.028, 0.305, 1.502], [8.459, 0.667, 10.461], [9.456, 8.513, 2.415], [0.679, 8.992, 4.935], [2.586, 5.169, 0.831], [4.699, 9.602, 9.793], [1.152, 5.873, 3.885], [9.828, 9.288, 7.836], [3.66, 8.095, 6.492], [10.468, 3.701, 1.081], [8.776, 4.73, 5.395]]}}, "structure_relaxed_by_dft": {"cubic_cell_side_angstrom": 10.959, "positions_angstrom": {"O": [[8.307, 8.351, 6.703], [6.295, 9.756, 5.205], [5.031, 0.298, 8.624], [0.375, 7.961, 6.791], [2.573, 6.605, 7.337], [7.453, 6.141, 8.827], [10.293, 9.995, 3.327], [4.664, 8.34, 1.209], [6.07, 1.985, 6.788], [10.928, 7.598, 3.588], [1.588, 10.752, 4.199], [1.831, 6.994, 10.336], [8.083, 8.088, 3.853], [8.43, 2.687, 5.491], [6.638, 1.324, 4.285], [1.109, 10.342, 1.367], [5.707, 7.699, 9.802], [9.017, 4.811, 7.206], [1.6, 1.927, 8.923], [10.454, 2.578, 7.339], [4.916, 7.763, 4.763], [7.404, 1.476, 9.014], [10.285, 10.172, 5.868], [10.709, 8.073, 0.837], [3.273, 1.57, 10.936], [5.237, 2.942, 8.976], [3.831, 9.772, 3.054], [2.088, 1.765, 5.92], [7.194, 5.987, 5.264], [3.696, 8.796, 8.306], [0.353, 5.318, 8.54], [5.893, 3.59, 2.908], [2.574, 6.711, 2.24], [6.44, 10.327, 10.802], [1.817, 1.616, 2.409], [4.516, 1.381, 2.595], [3.015, 9.791, 10.887], [2.352, 9.796, 6.258], [10.119, 1.719, 1.642], [4.311, 5.792, 0.173], [9.914, 7.342, 8.838], [8.877, 4.109, 2.519], [10.365, 5.342, 4.665], [10.783, 0.29, 7.846], [3.496, 3.696, 7.077], [6.387, 10.077, 2.468], [8.188, 0.469, 6.404], [1.317, 3.42, 0.171], [5.353, 6.469, 2.625], [2.403, 7.614, 4.606], [1.919, 4.418, 5.03], [7.436, 8.012, 1.126], [3.442, 3.881, 2.047], [7.551, 2.252, 0.694], [9.466, 4.604, 10.52], [10.587, 1.58, 4.403], [8.908, 10.061, 9.342], [8.645, 10.223, 1.209], [4.009, 3.04, 4.576], [0.719, 9.051, 9.221], [4.122, 0.369, 5.208], [3.085, 4.018, 9.662], [5.735, 7.563, 7.124], [10.134, 1.826, 9.984], [6.949, 5.249, 0.611], [0.657, 4.98, 2.014], [4.942, 5.496, 8.416]], "Si": [[2.556, 0.257, 5.456], [2.354, 2.615, 10.158], [0.03, 1.715, 8.622], [7.121, 9.623, 1.119], [2.827, 3.254, 5.667], [5.939, 1.606, 8.385], [4.224, 4.075, 8.459], [5.985, 6.726, 8.499], [7.221, 1.616, 5.752], [4.375, 2.978, 3.015]], "Ta": [[7.264, 3.753, 1.664], [3.991, 7.789, 3.044], [5.457, 10.824, 3.933], [9.282, 5.563, 8.87], [7.045, 7.91, 5.414], [1.253, 8.779, 10.956], [1.081, 7.003, 8.392], [5.763, 6.797, 0.774], [9.962, 1.14, 6.122], [0.212, 0.687, 2.785]], "Zr": [[3.034, 0.296, 1.524], [8.466, 0.67, 10.459], [9.431, 8.476, 2.391], [0.668, 8.976, 4.928], [2.553, 5.157, 0.792], [4.692, 9.631, 9.726], [1.119, 5.846, 3.839], [9.792, 9.254, 7.808], [3.644, 8.069, 6.468], [10.42, 3.64, 1.035], [8.689, 4.711, 5.268]]}}, "run_times": ["melt and quench on the learned potential PET-MAD-S 1.6 (with VASP's single points, to correct its pressure), 6 runs (98 to 102 atoms): 5,933 to 6,656 s each on 4 vCPUs (AMD EPYC, Intel Xeon).", "r²SCAN+rVV10 relaxation in VASP, 6 runs (98 to 102 atoms): 404 to 1,413 s each on 16 vCPUs (AMD EPYC, Intel Xeon).", "r²SCAN response to a field in VASP, 4 runs (98 atoms): 2,611 to 3,160 s each on 16 vCPUs (AMD EPYC).", "r²SCAN+rVV10 force constants in VASP, 4 runs (98 atoms): 456 to 921 s each on 16 vCPUs (AMD EPYC).", "r²SCAN+rVV10 elastic constants in VASP, 5 runs (98 to 102 atoms): 624 to 1,591 s each on 16 vCPUs (AMD EPYC, Intel Xeon).", "HSE06 levels in VASP, 4 runs (98 atoms): 310 to 538 s each on 16 vCPUs (AMD EPYC).", "r²SCAN optical spectrum in VASP, 4 runs (98 atoms): 636 to 972 s each on 16 vCPUs (AMD EPYC, Intel Xeon).", "r²SCAN+rVV10 elastic constants in VASP, with no result: 1,078 s on 16 vCPUs (AMD EPYC)."]}